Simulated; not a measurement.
{"formula": "C32H22Cd2N6O14", "space_group": "P-1", "property": "point defect", "of": {"defect": "H vacancy", "site": ["H", "2i", 0.2679, 0.5301, 0.4885]}, "method": {"name": "r²SCAN+rVV10 supercell at one k-point, searched from several starting structures in PBEsol, corrected for its size, and set against HSE06's band edges", "program": "VASP 6.6.1, with our DFT code for the band edges and the permittivity, and pydefect 0.10.1 for the correction"}, "notes": ["Only the nearest neighbours are listed, so longer bonds may be left out.", "The remaining notes are on the crystal's structure and ground state.", "The gap in r²SCAN+rVV10 is typically 20 to 30% too narrow, by our tests."], "caution": "Some of these results are doubtful; see the notes after them.", "values": {"stable_charges": null, "transition_levels": null, "formation_energy_with_fermi_level_at_valence_band_top_eV": null, "formation_energy_with_fermi_level_in_mid_gap_eV": null}, "structure": {"cell": {"a": 8.391, "b": 10.138, "c": 10.331, "alpha": 108.31, "beta": 95.06, "gamma": 102.06}, "sites": [["Cd", "2i", 0.0283, 0.0919, 0.3726], ["C", "2i", 0.0467, 0.8085, 0.2785], ["C", "2i", 0.0663, 0.5623, 0.2795], ["C", "2i", 0.0849, 0.317, 0.2814], ["C", "2i", 0.0932, 0.6692, 0.2198], ["C", "2i", 0.1142, 0.4352, 0.2213], ["C", "2i", 0.1699, 0.6501, 0.1033], ["C", "2i", 0.1945, 0.4173, 0.1073], ["C", "2i", 0.2224, 0.526, 0.0513], ["C", "2i", 0.328, 0.0561, 0.8219], ["C", "2i", 0.3316, 0.8751, 0.6219], ["C", "2i", 0.3796, 0.5698, 0.5663], ["C", "2i", 0.4267, 0.4456, 0.5993], ["C", "2i", 0.4197, 0.2117, 0.4347], ["C", "2i", 0.4221, 0.02, 0.2092], ["C", "2i", 0.4918, 0.0689, 0.8709], ["C", "2i", 0.4952, 0.8801, 0.6637], ["O", "2i", 0.0243, 0.849, 0.4027], ["O", "2i", 0.0136, 0.3324, 0.3855], ["O", "2i", 0.0387, 0.8821, 0.2015], ["O", "2i", 0.1355, 0.2072, 0.2242], ["O", "2i", 0.2977, 0.153, 0.475], ["O", "2i", 0.3344, 0.6056, 0.8848], ["O", "2i", 0.3554, 0.3976, 0.8887], ["N", "2i", 0.2502, 0.9611, 0.6992], ["N", "2i", 0.31, 0.5084, 0.9333], ["N", "2i", 0.4856, 0.3539, 0.4839], ["H", "2i", 0.0087, 0.5771, 0.3715], ["H", "2i", 0.1871, 0.7315, 0.0554], ["H", "2i", 0.2336, 0.3199, 0.0644], ["H", "2i", 0.2549, 0.1221, 0.8808], ["H", "2i", 0.2625, 0.8, 0.5234], ["H", "2i", 0.2679, 0.5301, 0.4885], ["H", "2i", 0.3209, 0.3808, 0.6235], ["H", "2i", 0.2941, 0.0136, 0.1746], ["H", "2i", 0.3531, 0.6417, 0.66], ["H", "2i", 0.4503, 0.8526, 0.029], ["H", "2i", 0.4748, 0.5127, 0.3108]], "relaxed_in": "r²SCAN+rVV10", "starting_structure": "a measured one from the Crystallography Open Database"}, "ground_state": {"method": "r²SCAN+rVV10", "program": "our DFT code", "energy_above_hull_meV_per_atom": 298, "magnetic_order": "none"}, "notes_on_the_results": {"notes": ["Charges from +3 to −1 were calculated, in a supercell of 152 atoms whose images lie 11.7 Å apart. There, at one mean-value k-point, away from Γ, VASP relaxed eleven defect structures with PBEsol, and then, with r²SCAN+rVV10, the best at each charge that the defect held. A relaxation stops, often at its first step in the second functional, once it is predicted to gain under 4 meV more in the first or 8 meV in the second, and that gain is counted. One that runs out of steps may have up to 50 meV left. The size correction (after Kumagai and Oba) uses a static permittivity of 3.3 to 4.4 by axis. Of two sites it is on the one that is lowest at a charge of +1, by 2.25 eV in PBEsol. Its other charges were started only there, and on another site its levels may differ. Of the eleven sites that H has, only three were calculated.", "The band edges are HSE06's, by our DFT code, 3.4 eV apart. Aligned by the mean electrostatic potential, HSE06's valence-band top lies 0.60 eV below r²SCAN+rVV10's, and its conduction-band bottom 0.48 eV above r²SCAN+rVV10's, whose gap is 2.29 eV with the supercell's settings. Unless it is said below, a deep level stays put while those edges move, so its depth changes by that edge's shift.", "The defect's levels aren't settled, since at a charge of −1 a run didn't finish or didn't settle.", "The study goes on without counting those runs of the defect, so none of the numbers below is settled. As the Fermi level rises through the gap, the defect's charge goes from +1 to 0. (+1/0) lies 1.94 eV above the valence-band top and 1.44 eV below the conduction-band bottom. A missing state could only deepen the donor level.", "At a charge of +1, one H atom nearby moves 1.1 Å, and then has 1 C at 1.10 Å, while 2 other H atoms move 0.6 to 1.1 Å. At a charge of 0, with one unpaired electron and 45% of the atoms' spin on one C, one H atom nearby moves 1.2 Å, and then has 1 C at 1.10 Å, while 2 other H atoms move 0.8 to 1.1 Å.", "Formation energy, not settled: 1.20 eV with the Fermi level in mid-gap (−0.49 eV at the valence-band top and 1.45 eV at the conduction-band bottom), with a chemical potential, counted from the element at 0 K, of −0.43 eV for H, in equilibrium with elemental C, solid (NH₄)₂CO₃·H₂O from OQMD, solid NH₄CH₂O₂N from the Materials Project and solid (NH₄)₄(CO₃)(HCO₃)₂·H₂O from the Materials Project. By these energies the crystal can't form from H₂, N₂ and O₂ at 1000 K and 1 bar (−0.71 eV for H, −1.03 eV for N and −1.10 eV for O), so, of the growths that its competing phases allow, the one that needs the least of those gases is taken, whether or not it is the best. Under the conditions that favour it least, it costs 0.06 eV more. Where the energy is below zero, the defect would form until it had moved the Fermi level. These energies put the crystal 298 meV per atom above its competing phases of other formulas, so it is taken as level with them, which narrows the chemical potentials' range or fixes them.", "At a charge of 0 the defect can capture a hole from the valence-band top, which frees 1.94 eV. Its luminescence isn't settled, since its levels aren't, so these numbers are only for information. The atoms then move, by 2.9 amu^½ Å in mass-weighted distance, and give 0.60 eV to phonons, so the emission peaks at 1.34 eV. Of that relaxation, 0.16 eV is the correction for the cell's size, mostly for the ions' polarisation beyond it. The motion and its forces are only those within the cell. By the forces that set off that motion, the phonons' mean energy is 124 meV, and so the Huang–Rhys factor is 4.9. That makes the band 0.64 eV wide at half its height in the cold, and 0.65 eV at 300 K. The two states' parabolas cross 0.74 eV up, which is the classical barrier to capture without light. Any error in HSE06's gap passes into these energies.", "At a charge of −1 at least one starting structure didn't settle, or rearranged the whole cell, and is left out. It didn't settle on every site, so a lower one may have been missed.", "The remaining notes are on the crystal's structure and ground state.", "Its volume ends 5% smaller than in the measured structure from which it began. The calculation leaves out thermal and zero-point expansion."], "on_the_method": {"known_error": "This sort of defect wasn't checked systematically, but donors' levels deeper than 0.1 eV were 0.4 eV from measured ones on average, and anion vacancies' 0.6 eV; formation energies were 0.5 eV off for Schottky and Frenkel pairs, nearly all in halides, and a like calculation of neutral oxygen vacancies was 0.8 eV off."}}, "run_times": {"this_property": ["Our DFT code, r²SCAN single point, 2 runs (76 atoms): 13 s (18 k-points) and 25 s (60 k-points) on 16 vCPUs (AMD EPYC).", "Our DFT code, r²SCAN single point with band energies, 4 runs (76 atoms): from 17 s (18 k-points, bands at 15 k-points) to 46 s (18 k-points, bands at 89 k-points) on 16 vCPUs (AMD EPYC), summing to 2.0 min.", "Our DFT code, HSE06 single point with band energies (76 atoms, 12 k-points, bands at 7 k-points): 8.9 min on 32 vCPUs (Intel Xeon).", "Our DFT code, r²SCAN DFPT Γ-point phonons, permittivity and Born charges with their ground state (76 atoms, 30 k-points, further k-points of its own for the field's response): 9.3 min on 16 vCPUs (AMD EPYC).", "pydefect, finite-size charge corrections, 10 runs: 3 to 4 s each on 4 vCPUs (AMD EPYC), summing to 31 s.", "Its runs, timed or not, include those on the perfect crystal, and any on an element, but not those behind its hull of competing phases."]}}